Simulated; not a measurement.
{"formula": "Nd3Ni13B2", "space_group": "P6/mmm", "property": "relaxed structure and ground state", "method": {"name": "optB86b-vdW", "program": "VASP 6.6.1", "in_general": "The crystal is relaxed with density functional theory in VASP, a plane-wave PAW code, using optB86b-vdW, a nonlocal van der Waals functional, with spin. DFT starts from a learned potential's guess (PET-MAD or PET-OMat) where that lies near the starting structure, and from the starting structure too where the guess goes far. A few collinear magnetic orders are tried wherever a moment survives, and the relaxation keeps the starting symmetry unless such an order lowers it. All this is at 0 K, for perfectly ordered crystals, without zero-point energy, spin–orbit coupling or a Hubbard U. VASP gives the energies, forces and stresses, and our own optimiser moves the atoms and the cell, with the stress corrected for the finite cutoff.", "caveats": ["Holding 4f in the core can leave false steps in formation energy against La and Lu, which keep it in the valence. We haven't measured them in optB86b-vdW. A frozen 4f shell overstates the lanthanides' contraction. In our r²SCAN tests against measured cells, insulators' volumes were typically 2% too large with Pr or Nd and 1 to 2% too small with Dy to Tm, against 0.5% too large with Y, La or Lu.", "This functional's exchange is a GGA's, which makes a magnetic insulator's gap far too narrow, or closes it. In our test rev-vdW-DF2 gave NiCl₂ 1.0 eV, where HSE06 gave 4.2.", "Our PAW files hold the 4f electrons of Nd in the core, as those of a trivalent ion, so its 4f moments and levels are left out unless a method treats that shell by name."]}, "notes": ["Nd is calculated as trivalent, with its 4f electrons held in the core, so their moment and levels are left out.", "Holding 4f in the core can leave false steps in formation energy against La and Lu, which keep it in the valence. We haven't measured them in optB86b-vdW. A frozen 4f shell overstates the lanthanides' contraction. In our r²SCAN tests against measured cells, insulators' volumes were typically 2% too large with Pr or Nd and 1 to 2% too small with Dy to Tm, against 0.5% too large with Y, La or Lu.", "This functional's exchange is a GGA's, which makes a magnetic insulator's gap far too narrow, or closes it. In our test rev-vdW-DF2 gave NiCl₂ 1.0 eV, where HSE06 gave 4.2."], "structure": {"cell": {"a": 4.994, "c": 10.876}, "sites": [["Nd", "1a", 0, 0, 0], ["Nd", "2e", 0, 0, 0.3281], ["Ni", "3g", 0.5, 0, 0.5], ["Ni", "4h", "1/3", "2/3", 0.3193], ["Ni", "6i", 0.5, 0, 0.1337], ["B", "2c", "1/3", "2/3", 0]], "relaxed_in": "optB86b-vdW", "starting_structure": "a measured one from the Crystallography Open Database", "before_relaxation": {"space_group": "P6/mmm", "cell": {"a": 5.005, "c": 10.904}, "sites": [["Nd", "1a", 0, 0, 0], ["Nd", "2e", 0, 0, 0.328], ["Ni", "3g", 0.5, 0, 0.5], ["Ni", "4h", "1/3", "2/3", 0.323], ["Ni", "6i", 0.5, 0, 0.134], ["B", "2c", "1/3", "2/3", 0]]}}, "values": {"volume_Å3_per_atom": 13.05, "density_g_per_cm3": 8.61, "formation_energy_eV_per_atom": -0.389, "band_gap_eV": 0.0, "magnetic_order_without_4f_moments": "ferromagnetic", "net_spin_moment_without_4f_moments_μB_per_formula_unit": 1.13, "largest_atomic_spin_moment_without_4f_moments_μB": 0.25}, "measured": ["Measured at an unlisted temperature: a = 5.005 Å and c = 10.904 Å (Dopovidi Akademii Nauk Ukrains'koi RSR, Seriya A: Fiziko-Matematichni Ta Tekhnichni Nauki 43, 87, 1981; COD 1510785). The relaxed volume is 0.7% smaller. In the measured cell, the relaxed fractional coordinates put every atom within 0.04 Å of its measured place."], "notes_on_the_results": {"notes": ["Relaxed Nd₃Ni₁₃B₂: space group P6/mmm, 18 atoms in the primitive cell, 13.05 Å³ per atom, 8.61 g/cm³", "Neighbours: Nd1 has 6 B at 2.88 Å, 12 Ni at 2.89 Å and 2 Nd at 3.57 Å. Nd2 has 18 Ni (6 at 2.88, 6 at 3.12 and 6 at 3.27 Å) and 2 Nd at 3.57 and 3.74 Å. Ni1 has 8 Ni (4 at 2.44 and 4 at 2.50 Å) and 4 Nd at 3.12 Å [icosahedron]. Ni2 has 9 Ni (3 at 2.44, 3 at 2.48 and 3 at 2.88 Å) and 3 Nd at 2.88 Å. Ni3 has 2 B at 2.05 Å (89° apart), 6 Ni (2 at 2.48 and 4 at 2.50 Å) and 4 Nd (2 at 2.89 and 2 at 3.27 Å) [1 more Ni at 2.91 Å]. B has 6 Ni at 2.05 Å and 3 Nd at 2.88 Å [BNi₆Nd₃ tricapped trigonal prism].", "Formation energy: −0.389 eV per atom, from double hcp Nd (space group P6_3/mmc), ferromagnetic fcc Ni (space group Fm-3m) and α-rhombohedral B (space group R-3m).", "Magnetism: undecided, since the lowest states are too close to rank with confidence. One has opposed spins and no net moment, and the results here are for another, which is ferromagnetic, with a net moment of 1.13 μB per formula unit (μ₀M = 0.056 T). The moments within atomic spheres, whose radii are about 0.4 of each atom's shortest bond and so grow with it, are Ni1 0.25, Ni2 0.14 μB. DFT often gives a metal weak moments that the real one lacks, so these may not be real. Nd's 4f moment is left out, since its 4f electrons are held in the core.", "No state is clearly lower than this one, of those found from six collinear starts. On the structure relaxed from parallel spins, rougher runs with fewer k-points give the states these energies in meV per magnetic atom, by the share of Ni1–Ni1 pairs that are opposed: all at 10.88 Å, −0.5; parallel, 0; no moments, +2.5. With the full k-points, and relaxed only where that promised a gain, the best other state lies 0.7 meV per magnetic atom lower. That is within these runs' error, and here parallel spins are shown. The atoms that count as magnetic here are 54% of the Ni.", "Band gap (optB86b-vdW): none, so it is a metal. The density of states at the Fermi level, averaged over about 0.1 eV, is 0.74 per eV per atom. Its spin polarisation is 43%, in favour of the minority spin."]}, "run_times": {"this_calculation": ["The learned potential PET-OMat, first guess at the structure, which DFT may not use (18 atoms): 7 s on 4 vCPUs (AMD EPYC).", "VASP, optB86b-vdW single point, 11 runs: from 1.8 min (18 atoms, 147 k-points, light settings) to 31 min (36 atoms, 128 k-points, spin-polarised) on 32 vCPUs, summing to 1.9 h.", "The learned potential PET-OMat, finite-difference Hessian to precondition DFT's relaxation (18 atoms): 9 s on 4 vCPUs (AMD EPYC).", "VASP, optB86b-vdW relaxation (18 atoms, 108 k-points, spin-polarised, 3 steps): 15 min on 32 vCPUs (AMD EPYC).", "VASP, optB86b-vdW single point with band energies (18 atoms, 256 k-points, bands at 72 k-points, spin-polarised): 19 min on 32 vCPUs (AMD EPYC).", "Together these used 80 vCPU-hours."]}}